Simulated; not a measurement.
{"formula": "Lu3Al5O12", "space_group": "Ia-3d", "property": "band gap under pressure", "method": {"name": "r²SCAN, from cells of slightly less and more volume with the shape and atoms relaxed, at 0 K", "program": "dft", "known_error": "In our tests of r²SCAN on nine mostly stiff crystals without moments, the gap's dE/d ln V was on average 1.0 eV from the measured one and its dE/dP 7 meV per GPa, though a soft crystal's error per GPa can be many times that."}, "notes": ["The remaining notes are on the crystal's structure and ground state.", "The gap in r²SCAN is typically 20 to 30% too narrow, by our tests."], "caution": "Some of these results are doubtful; see the notes after them.", "values": {"gap_slope_with_pressure_meV_per_GPa": -5.0, "gap_slope_with_log_volume_eV": 0.98, "least_direct_gap_slope_with_log_volume_eV": 0.27, "hydrostatic_bulk_modulus_GPa": 194}, "measured": ["Measured: bulk modulus 189 GPa (single crystal, from single-crystal elastic constants)."], "structure": {"cell": {"a": 11.898}, "sites": [["Lu", "24c", 0.125, 0, 0.25], ["Al", "16a", 0, 0, 0], ["Al", "24d", 0.375, 0, 0.25], ["O", "96h", 0.0298, 0.0522, 0.6495]], "relaxed_in": "r²SCAN", "starting_structure": "a calculated one from the Materials Project"}, "ground_state": {"method": "r²SCAN", "program": "dft", "energy_above_hull_meV_per_atom": 0, "band_gap_eV": 5.29, "magnetic_order": "none"}, "notes_on_the_results": {"notes": ["With 2% less and more volume (steps of 0.02 in ln V), and the shape and atoms relaxed, the pressure changes by +4.06 and −3.71 GPa, which is a bulk modulus of 194 GPa.", "The r²SCAN gap changes by −22 meV when squeezed and by +17 meV when stretched, so dE/d ln V is 0.98 eV and dE/dP is −5.0 meV per GPa.", "The least direct gap changes by −9 meV when squeezed and by +2 meV when stretched, so its dE/d ln V is 0.27 eV and its dE/dP is −1.4 meV per GPa. The two sides differ, so that slope is rough.", "A slope of under 1 eV in the volume is within the method's error, so even its sign is unsure."]}, "run_times": {"this_property": ["r²SCAN relaxation in a fixed cell, 3 runs (80 atoms, 4×4×4 k-mesh): from 27 s (1 step) to 66 s (4 steps) on 16 vCPUs (AMD EPYC), summing to 2.5 min.", "r²SCAN single point with band energies, 6 runs (80 atoms, 3×3×3 k-mesh, bands at 16 k-points): 20 to 31 s each on 16 vCPUs, summing to 2.5 min.", "Together these used 79 vCPU-minutes."]}}